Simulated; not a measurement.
{"property": "core-level binding energies and their shifts (XPS)", "surface": "fluorinated monoclinic HfO₂(001), with 7.6 bridging F per nm²", "species": "EtOH (ethanol), adsorbed whole. Its O is bonded to 1 Hf of the surface. It donates 1 hydrogen bond.", "structure_from": "r²SCAN+rVV10 in our DFT code relaxed it, after a search with a learned potential. It's the lowest structure found in which the adsorbate stays whole, and its reactions, which may lead lower, weren't searched for. In that functional it lies at -1.60 eV from the clean slab and the free adsorbate.", "series": ["Core levels after adsorption of water and the alcohols, ROH, on fluorinated monoclinic HfO₂(001), with 7.6 bridging F per nm², changing the group R", "Core levels after adsorption of ethyl compounds, EtX, on fluorinated monoclinic HfO₂(001), with 7.6 bridging F per nm², changing the head group X", "Core levels after adsorption of EtOH on monoclinic HfO₂(001), changing how the surface is ended"], "slab": "The slab was cut from the bulk crystal, with 4 trilayers, of which the lowest is held. Water was split on it, at places that were sought with the learned potential PET-MAD and ranked in r²SCAN+rVV10, and each OH was then replaced by F. Its back has the same ending, which is held too. Here its cell has 16 F, 57 O, 32 Hf, 2 C and 6 H in all, on 1.06 nm², which makes 0.95 of the added species per nm². A form in which half of the F have changed places with O is lower by about 0.01 eV for each F. The clean face is metastable, as a rearranged form of a slab of 104 atoms lies about 0.2 eV lower in r²SCAN+rVV10.", "definition": "A binding energy is the energy that takes one electron out of that atom's core shell, with the other electrons relaxed and the nuclei held, as in the main line of an X-ray photoelectron spectrum (XPS). It counts from the clean face's vacuum level, with the substrate's own lines held where they are on the clean face, as spectra are aligned in practice. A measured spectrum counts from the sample's Fermi level, and so lies several eV lower, so it's the distances between the lines here, the substrate's included, that compare with one. A shift is this line less the other, so that a positive one is a higher binding energy. Its initial-state part is the change in the depth of the shell's Kohn–Sham level without a hole, and its final-state part is the rest, which is negative where the hole is better screened. Satellites, multiplets and vibrations are left out.", "method": "Plane-wave PAW DFT in VASP 6.6.1, in r²SCAN, HSE06 and PBEsol, all on that one structure, with a cutoff of 450 eV, real-space projectors, Gaussian smearing of 0.05 eV, the Γ point, and the Coulomb kernel cut off across the vacuum. The PAW files are F, O, Hf_sv_GW, C and H. Each energy is the difference of two self-consistent total energies, with and without the hole (ΔSCF). The hole is spherical and has no spin, and the rest of the core is frozen. The runs have no spin. The electron leaves the slab. Our own classical correction turns the thin slab, with a hole in every cell, into a thick solid with one hole. It treats the hole as a charge in a layered dielectric (after Komsa and Pasquarello, Phys. Rev. Lett. 110, 095505, 2013), whose permittivity is the slab's own answer to a field in r²SCAN. With a hole the bands' fillings are held, with few or no empty bands, so VASP's warnings of too few bands and of their order are expected. The energy is minimised until a step gains under 3 meV, or for at most 16 steps (twice, if those still gain over 30), in PBEsol from the ground state's orbitals, and then in each other functional from the last one's. That aims at the state which grows out of the ground state, though where the hole pulls an empty level down, electrons can drift into it. Charges are Bader's, from critic2, and count the hole's own. They're only a rough guide to a shift, since a hole makes its atom's basin swell, and the border between two atoms of one element moves easily. So a species' gain of Bader electrons overstates what the hole draws from the slab, most of all where its atom is bonded to the surface. A bond here is a distance within about 0.4 Å of the sum of two covalent radii.", "scale": "The calculation gives only differences, so each functional is made to match one measured line of each element, which no shift depends on: O 1s at 539.9 eV in H2O gas (as given by Ozaki et al., 2016); C 1s at 290.84 eV in CH4 gas (as given by Wang and Chong, 2025); Hf 4f7/2 at 14.2 eV from the Fermi level in hafnium (as given by the X-Ray Data Booklet), with HSE06 made to match r²SCAN on HfCl4 gas instead. ", "known_errors": "Our lab check was on OH, water and small molecules on oxides, half of them on TiO₂. r²SCAN missed 14 measured shifts between two lines of one element in one sample by 0.30 eV on average, or 11% of their mean size (HSE06 by 0.31 eV and PBEsol by 0.29 eV), and by 1.1 at most, and had the right sign in 14 of the 14 of 0.2 eV or more. It missed 4 distances between lines of unlike elements by 0.34 eV on average, or 0.16% (HSE06 by 0.26 eV and PBEsol by 0.53 eV), and by 0.5 at most. That met our own marks. It had no case like this one, with such a species on this sort of substrate, so these values' errors may be larger. A transition metal's own line in a compound is less sure: r²SCAN missed 6 measured shifts of Ti, Cr, Fe and Co between gases by 0.45 eV on average, or 18% (HSE06 by 0.30 eV). The scale of Hf is set in a metallic crystal, and carries over to other materials less well. On such scales r²SCAN's binding energies of gases were off from measurements by -0.1 to +0.1 eV for Sn, -1.2 to -0.3 eV for Ti, -1.1 to -0.3 eV for Cr, +0.3 to +0.4 eV for Fe and +0.2 to +0.9 eV for Co (at most 0.3%), and no other element was tested. A distance between such a line and another element's has that error too, and shifts between like compounds should be surer. On the molecules by which we chose the PAW files, r²SCAN's shifts differed on average from those of all-electron PySCF, whose whole core relaxes, by 0.03 eV for O (2%; 8 molecules; 0.05 eV in the final-state part alone), 0.05 eV for C (1%; 10 molecules; 0.03 eV in the final-state part alone) and 0.04 eV for Hf (2%; 3 molecules; 0.25 eV in the final-state part alone). In tests on a few insulators and semiconductors, a line moved by 0.03 eV on average and 0.16 at most with the holes twice as far apart, at the same coverage (21 holes, in PBEsol); by 0.03 eV on average and 0.10 at most with a thicker slab (9 holes, in PBEsol); by 0.01 eV on average and 0.08 at most with a finer k-mesh (15 holes, in PBEsol); by 0.03 eV on average and 0.13 at most with a cutoff of 600 eV and exact projectors (9 holes, in r²SCAN). Between our thin slabs of one compound, the distance of the substrate's own lines from each other varies by up to about 0.4 eV (0.7 in SrTiO₃). No shift of a surface species from a free molecule was checked against measurements, and such a one also has the error of the face's vacuum level. The lines are for this coverage, and include the field of the species in the other cells. In three PBEsol tests outside metals, a quarter of the coverage moved a line by 0.14 to 0.37 eV, or 14 to 27% of the species' change to the vacuum level. A line also depends on its structure: bonds 0.02 Å shorter moved one molecule's Hf 4f by 0.22 eV.", "substrate": {"about": "Its own lines are of a hole on one atom near the clean slab's middle, which is only 5 Å under its outermost atoms, moved by their initial-state shifts to the mean of that element's atoms there.", "binding_energy_eV": {"Hf 4f7/2": {"r²SCAN": 22.56, "HSE06": 22.59, "PBEsol": 22.15}, "O 1s": {"r²SCAN": 536.44, "HSE06": 536.48, "PBEsol": 536.52}}, "standard_deviation_of_those_atoms'_levels_in_r²SCAN_eV": {"Hf": 0.04, "O": 0.17}, "electronic_permittivity_in_the_slab's_middle_in_r²SCAN": 4.3, "change_of_the_vacuum_level_from_the_clean_face's_in_r²SCAN_eV": -0.75}, "lines": [{"line": "O 1s", "atom": "O1", "which_is": "O in EtOH, bonded to H and C, and to Hf of the surface", "atoms_like_it_with_itself": 1, "bond_lengths_ang": {"H": [0.98], "C": [1.45], "surface Hf": [2.23]}, "hydrogen_bonds": ["donated to O, 1.92 Å from the H"], "height_over_the_clean_face's_outermost_heavy_atom_ang": 0.9, "binding_energy_eV": {"r²SCAN": 539.13, "HSE06": 539.17, "PBEsol": 539.11}, "shifts": [{"from": "the substrate's own line", "eV": {"r²SCAN": 2.69, "HSE06": 2.69, "PBEsol": 2.6}, "initial-state_part_in_r²SCAN_eV": 1.24, "final-state_part_in_r²SCAN_eV": 1.45}, {"from": "free EtOH's O bonded to H and C", "eV": {"r²SCAN": 0.36, "HSE06": 0.41, "PBEsol": 0.28}, "initial-state_part_in_r²SCAN_eV": 2.26, "final-state_part_in_r²SCAN_eV": -1.9}], "in_r²SCAN": {"bader_charge_without_and_with_the_hole_e": [-1.25, -0.8], "species'_gain_of_bader_electrons_with_the_hole": 0.17, "correction_for_the_hole's_images_already_included_eV": 3.29}}, {"line": "C 1s", "atom": "C2", "which_is": "C in EtOH, bonded to 2 H, O and C", "atoms_like_it_with_itself": 1, "bond_lengths_ang": {"H": [1.09, 1.09], "O": [1.45], "C": [1.51]}, "height_over_the_clean_face's_outermost_heavy_atom_ang": 1.8, "binding_energy_eV": {"r²SCAN": 292.39, "HSE06": 292.47, "PBEsol": 292.31}, "shifts": [{"from": "free EtOH's C bonded to 2 H, O and C", "eV": {"r²SCAN": 0.05, "HSE06": 0.09, "PBEsol": -0.05}, "initial-state_part_in_r²SCAN_eV": 1.3, "final-state_part_in_r²SCAN_eV": -1.25}], "in_r²SCAN": {"bader_charge_without_and_with_the_hole_e": [0.38, -0.61], "species'_gain_of_bader_electrons_with_the_hole": 0.12, "correction_for_the_hole's_images_already_included_eV": 3.46}}, {"line": "C 1s", "atom": "C3", "which_is": "C in EtOH, bonded to 3 H and C", "atoms_like_it_with_itself": 1, "bond_lengths_ang": {"H": [1.09, 1.09, 1.09], "C": [1.51]}, "height_over_the_clean_face's_outermost_heavy_atom_ang": 3.0, "binding_energy_eV": {"r²SCAN": 290.95, "HSE06": 290.99, "PBEsol": 290.9}, "shifts": [{"from": "free EtOH's C bonded to 3 H and C", "eV": {"r²SCAN": 0.22, "HSE06": 0.24, "PBEsol": 0.14}, "initial-state_part_in_r²SCAN_eV": 1.19, "final-state_part_in_r²SCAN_eV": -0.97}], "in_r²SCAN": {"bader_charge_without_and_with_the_hole_e": [0.06, -1.15], "species'_gain_of_bader_electrons_with_the_hole": 0.09, "correction_for_the_hole's_images_already_included_eV": 3.68}}, {"line": "Hf 4f7/2", "atom": "Hf4", "which_is": "surface Hf bonded to 4 O and 2 F, and to O of the species", "atoms_like_it_with_itself": 1, "bond_lengths_ang": {"O": [1.94, 2.05, 2.17, 2.26], "F": [2.1, 2.17], "species O": [2.23]}, "height_over_the_clean_face's_outermost_heavy_atom_ang": -1.0, "binding_energy_eV": {"r²SCAN": 22.69, "HSE06": 22.72, "PBEsol": 22.27}, "shifts": [{"from": "the substrate's own line", "eV": {"r²SCAN": 0.12, "HSE06": 0.14, "PBEsol": 0.12}, "initial-state_part_in_r²SCAN_eV": -0.18, "final-state_part_in_r²SCAN_eV": 0.3}], "in_r²SCAN": {"bader_charge_without_and_with_the_hole_e": [2.67, 2.85], "correction_for_the_hole's_images_already_included_eV": 2.94}}], "agreement_of_the_functionals": {"shifts_whose_sign_they_agree_on": 4, "shifts_whose_sign_they_disagree_on": 0, "other_shifts_within_0.1_eV_of_zero_in_one_or_more": 1, "their_mean_span": "0.10 eV, or 14% of the shifts' mean size"}, "clean_face's_top_atoms'_binding_energies_in_r²SCAN_eV": ["Hf bonded to 4 O and 2 F, 1.1 Å deep: 22.73", "O bonded to 2 Hf, 0.2 Å deep: 535.68", "Hf bonded to 5 O and 2 F, 1.4 Å deep: 22.87", "O bonded to 3 Hf, 1.7 Å deep: 536.38", "O bonded to 4 Hf, 2.5 Å deep: 536.84"], "structure": {"about": "In Å, with z along the outward normal. The atoms with lines are numbered, and the rest of the species and the slab's nearest atoms follow.", "cell_ang": [[10.179, 0.0, 0.0], [0.0, 10.368, 0.0], [0.0, 0.0, 25.0]], "atoms": ["O1 0.00 0.00 0.00", "C2 -0.26 1.08 0.94", "C3 0.65 0.95 2.13", "Hf4 -1.16 -0.46 -1.86", "H 1.70 1.03 1.83", "H 0.50 0.00 2.64", "H 0.45 1.76 2.84", "H -1.31 0.99 1.19", "H -0.12 2.04 0.42", "H 0.96 -0.02 -0.20", "O 2.56 0.60 -1.07", "O -2.53 0.66 -1.06", "O 0.15 0.92 -2.64", "F -2.19 -1.96 -0.82", "O -1.70 -1.99 -3.29", "F 0.51 -1.82 -1.60", "O -2.20 0.55 -3.59", "F 0.49 3.46 -1.50", "F -2.13 3.21 -0.88", "F 2.94 -1.99 -0.86", "Hf 1.85 2.02 -2.29", "Hf -3.24 2.01 -2.26", "Hf -3.21 -3.15 -2.24", "Hf -0.61 1.63 -4.53", "Hf 3.88 -0.50 -2.00", "Hf -2.82 -0.99 -4.94", "F 2.96 3.17 -0.89"]}, "run_times": ["the ground state of a slab in VASP, in PBEsol and then r²SCAN and then HSE06, with its answer to a field (113 atoms): 2,184 s on 16 vCPUs (AMD EPYC).", "a core hole of a slab in VASP, in PBEsol and then r²SCAN and then HSE06, 4 runs (113 atoms): 1,356 to 1,685 s each on 16 vCPUs (AMD EPYC, Intel Xeon)."]}